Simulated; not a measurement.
{"material": "LaAl₀.₅Lu₀.₅O₃/AgTa₀.₇₅Nb₀.₂₅O₃ on LaAl₀.₅Lu₀.₅O₃(001)", "family": "junctions of perovskite oxides", "design": {"substrate": "LaAl0.5Lu0.5O3", "face": "001", "first": "LaAl0.5Lu0.5O3", "second": "AgTa0.75Nb0.25O3"}, "junction": "LaAl₀.₅Lu₀.₅O₃/AgTa₀.₇₅Nb₀.₂₅O₃ on LaAl₀.₅Lu₀.₅O₃(001)", "structure": "perovskite", "substrate": "LaAl₀.₅Lu₀.₅O₃", "face": "(001)", "method": {"program": "dft", "version": "0.2.0 for most permittivities and relaxations of superlattices", "settings": "PAW at 520 eV. Each layer is relaxed in r²SCAN as a strained bulk crystal. Its band edges are those of a dielectric-dependent hybrid, which is PBE0 with its share of exact exchange set once to the inverse of the layer's electronic permittivity in r²SCAN. r²SCAN adds the shifts from a finer k-mesh and from spin–orbit coupling. The potentials at the atoms of an r²SCAN superlattice line up the two layers, whose middles are held while the interfaces relax, and the barriers are the mean of its two interfaces'."}, "check_against_measurements": {"summary": "The barrier for holes was compared with five measured junctions (Schafranek et al., 2011; Treske et al., 2015; Baniecki et al., 2017; Kim et al., 2019; Hoffmann et al., 2026), which are too few for a verdict. Two of the five are photoemission values that their authors think 0.3 and 0.4 eV too small, and two more junctions were left out since laboratories disagree. Its mean error was 0.58 eV in a value, more than the measured values' mean size of 0.34 eV, and 0.43 eV in a change between two junctions, which beats predicting no change (0.73 eV) only through one of the five. Two barriers calculated as 1.1 eV were measured as 0.16 and 0.30 eV, and one calculated as −0.54 eV as 0.15 eV. HSE06, which hadn't been chosen beforehand, did better on the same five, with 0.37 eV in a value and 0.16 eV in a change. The barrier for electrons did worse than predicting no change, with a mean error of 1.2 eV on six junctions, whose values were derived from valence offsets and gaps, or from tunnelling fits that their authors call underestimates (Kim et al., 2017 and 2019; Cho et al., 2021). Alloys and the gaps are unchecked.", "properties": {"barrier for holes": {"bar": "missed, with too few cases, an error in a change of 0.43 eV, against a bar of 0.35 and 0.73 for predicting no change, and an error in a value of 0.58 eV, against a bar of 0.17", "least_change_taken_as_resolved": "0.75 eV"}}, "failed": {"barrier for electrons": "an error in a change of 0.83 eV, against a bar of 0.13 and 0.27 for predicting no change"}}, "warnings": "An alloy is one small ordered cell, the interfaces are undoped, and the atoms don't vibrate. Whether a layer could be grown, or would relax its strain, separate or take another structure, is untested. Each bulk layer keeps a centre of inversion, so a ferroelectric is calculated unpolarised. The superlattice's free planes can polarise. In five junctions with a titanate, barring their moves in the plane changed the r²SCAN line-up by up to 0.05 eV. Relaxed in the DFT code's r²SCAN, eleven alloys' lattice constants lay from 0.1% below to 0.8% above the interpolated ones, so an alloy's strains can be out by that much. Two B cations in equal amounts are in rock-salt order, whose gap may be far from a random alloy's. The layers share an AO plane at one interface and a BO₂ plane at the other, and the barriers are the mean of the two. Those planes leave no charge even where the cations' valences differ, so any electron gas is left out.", "definitions": "The barrier for electrons is the second layer's conduction edge less the first's, and that for holes is the first's valence edge less the second's. Of the four methods, the last is the result, and the only one that the check against measurements speaks of. The substrate only sets the lattice in the plane. Strain is positive under tension, against a lattice that in an alloy is interpolated linearly between calculated ones.", "barriers_from_the_first_layer_into_the_second_eV": {"r²SCAN": {"electrons": -2.783, "holes": -0.056}, "HSE06": {"electrons": -2.991, "holes": -0.164}, "dielectric-dependent hybrid": {"electrons": -3.156, "holes": -0.547}, "that hybrid with spin–orbit coupling": {"electrons": -3.167, "holes": -0.517}}, "calculated_alignment": "straddling (type I)", "layers": [{"material": "LaAl₀.₅Lu₀.₅O₃", "is_an_ordered_model_of_an_alloy": true, "strains_along_the_cell_vectors_in_the_plane_percent": [0.0, 0.0], "principal_strains_in_the_plane_percent": [0.0, 0.0], "strain_along_the_growth_percent": 0.48, "mean_bonds_A": {"Al–O": 1.932, "Lu–O": 2.178}, "warning": "The spin–orbit shift of a valence edge with Lu 4f in it is r²SCAN's, and is too large. In LaLuO₃ the DFT code gives 0.21 eV in r²SCAN, and 0.04 eV in the hybrid itself.", "mean_B_O_B_angles_degrees": {"in the plane": 153.1, "across the plane": 151.6}, "electronic_permittivity_r2scan": 4.41, "share_of_exact_exchange": 0.227, "orbitals_of_the_edges_r2scan": {"valence": {"O 2p": 0.799, "Lu 4f": 0.163, "La 5p": 0.017, "La 5d": 0.013}, "conduction": {"O 2s": 0.009, "O 2p": 0.01, "Lu 5d": 0.11, "La 5d": 0.158, "La 4f": 0.71}}, "gap_eV": {"r²SCAN": 4.754, "HSE06": 6.086, "dielectric-dependent hybrid": 6.621, "that hybrid with spin–orbit coupling": 6.499}, "structure_before_relaxing_A": {"symbols": ["O", "O", "O", "O", "O", "O", "O", "O", "O", "O", "O", "O", "Al", "Lu", "Lu", "Al", "La", "La", "La", "La"], "cell": [[5.639, 0.0, 0.0], [0.0, 5.639, 0.0], [0.0, 0.0, 7.974]], "positions": [[1.268775, 1.550725, -0.199369], [4.088275, 1.268775, 0.199369], [1.550725, 4.370225, -0.199369], [4.370225, 4.088275, 0.199369], [0.281923, 0.0, 1.9935], [2.537577, 2.8195, 1.9935], [1.268775, 1.550725, 4.186369], [4.088275, 1.268775, 3.787631], [1.550725, 4.370225, 4.186369], [4.370225, 4.088275, 3.787631], [-0.281923, 0.0, 5.9805], [3.101423, 2.8195, 5.9805], [0.0, 0.0, 0.0], [2.8195, 2.8195, 0.0], [0.0, 0.0, 3.987], [2.8195, 2.8195, 3.987], [2.8195, 0.0, 1.9935], [0.0, 2.8195, 1.9935], [2.8195, 0.0, 5.9805], [0.0, 2.8195, 5.9805]]}, "structure_after_relaxing_A": {"symbols": ["O", "O", "O", "O", "O", "O", "O", "O", "O", "O", "O", "O", "Al", "Lu", "Lu", "Al", "La", "La", "La", "La"], "cell": [[5.639, 0.0, 0.0], [0.0, 5.639, 0.0], [0.082983, 0.0, 8.012117]], "positions": [[1.183431, 1.541755, 7.634683], [4.129536, 1.122831, 0.372074], [1.592446, 4.516169, 7.640042], [4.538552, 4.097245, 0.377434], [0.51026, 0.115535, 1.875644], [2.350731, 2.935035, 2.130415], [1.351528, 1.696669, 4.378133], [3.96144, 1.277745, 3.628624], [1.760543, 4.361255, 4.383492], [4.370455, 3.942331, 3.633984], [5.211723, -0.115535, 6.136473], [3.371252, 2.703965, 5.881702], [0.0, -0.0, 0.0], [2.8195, 2.8195, -0.0], [0.041491, -0.0, 4.006058], [2.860991, 2.8195, 4.006058], [2.891941, -0.182514, 2.016633], [-0.03095, 2.636986, 1.989425], [2.830042, 0.182514, 5.995484], [0.113933, 3.002014, 6.022691]]}}, {"material": "AgTa₀.₇₅Nb₀.₂₅O₃", "is_an_ordered_model_of_an_alloy": true, "strains_along_the_cell_vectors_in_the_plane_percent": [1.53, 1.53], "principal_strains_in_the_plane_percent": [1.53, 1.53], "strain_along_the_growth_percent": -0.92, "mean_bonds_A": {"Ta–O": 2.0, "Nb–O": 2.002}, "mean_B_O_B_angles_degrees": {"in the plane": 165.4, "across the plane": 158.5}, "electronic_permittivity_r2scan": 6.2, "share_of_exact_exchange": 0.161, "orbitals_of_the_edges_r2scan": {"valence": {"O 2p": 0.601, "Ag 4d": 0.399}, "conduction": {"O 2p": 0.005, "Ta 5d": 0.427, "Nb 4d": 0.543, "Ag 5s": 0.007, "Ag 4d": 0.015}}, "gap_eV": {"r²SCAN": 1.915, "HSE06": 2.931, "dielectric-dependent hybrid": 2.918, "that hybrid with spin–orbit coupling": 2.816}, "structure_before_relaxing_A": {"symbols": ["O", "O", "O", "O", "O", "O", "O", "O", "O", "O", "O", "O", "Ta", "Ta", "Ta", "Nb", "Ag", "Ag", "Ag", "Ag"], "cell": [[5.639, 0.0, 0.0], [0.0, 5.639, 0.0], [0.0, 0.0, 7.783742]], "positions": [[1.268775, 1.550725, -0.194582], [4.088275, 1.268775, 0.194582], [1.550725, 4.370225, -0.194582], [4.370225, 4.088275, 0.194582], [0.281966, 0.0, 1.945936], [2.537534, 2.8195, 1.945936], [1.268775, 1.550725, 4.086453], [4.088275, 1.268775, 3.697289], [1.550725, 4.370225, 4.086453], [4.370225, 4.088275, 3.697289], [-0.281966, 0.0, 5.837807], [3.101466, 2.8195, 5.837807], [0.0, 0.0, 0.0], [2.8195, 2.8195, 0.0], [0.0, 0.0, 3.891871], [2.8195, 2.8195, 3.891871], [2.8195, 0.0, 1.945936], [0.0, 2.8195, 1.945936], [2.8195, 0.0, 5.837807], [0.0, 2.8195, 5.837807]]}, "structure_after_relaxing_A": {"symbols": ["O", "O", "O", "O", "O", "O", "O", "O", "O", "O", "O", "O", "Ta", "Ta", "Ta", "Nb", "Ag", "Ag", "Ag", "Ag"], "cell": [[5.639, 0.0, 0.0], [0.0, 5.639, 0.0], [-0.001095, -0.025814, 7.782971]], "positions": [[1.426141, 1.367073, 7.530457], [4.246359, 1.426942, 0.253267], [1.391545, 4.186244, 7.529704], [4.211764, 4.246112, 0.252514], [0.368643, -0.004937, 1.945092], [2.449519, 2.815461, 1.945406], [1.377685, 1.424206, 4.145135], [4.201162, 1.366438, 3.637294], [1.436743, 4.246748, 4.145677], [4.260219, 4.18898, 3.637836], [5.269261, -0.020877, 5.837879], [3.188385, 2.797725, 5.837565], [-0.0, -0.0, 0.0], [2.8195, 2.8195, -0.0], [-0.000548, -0.012907, 3.891485], [2.818952, 2.806593, 3.891485], [2.839021, -0.008333, 1.950186], [-0.017026, 2.811088, 1.949582], [2.798884, -0.017481, 5.832785], [0.01593, 2.802098, 5.833389]]}}], "superlattice": {"thicknesses_A": {"AgTa₀.₇₅Nb₀.₂₅O₃": 21.4, "LaAl₀.₅Lu₀.₅O₃": 26.0}, "atoms_held": [1, 3, 6, 8, 11, 14, 17, 20, 23, 26, 29, 31, 34, 36, 39, 42, 45, 48, 51, 53, 56, 59, 63, 66, 70, 73, 76, 79, 82, 85, 89, 92, 95, 98, 102, 105, 108, 111, 115, 118], "structure_before_relaxing_A": {"symbols": ["O", "O", "O", "O", "O", "O", "O", "O", "O", "O", "O", "O", "O", "O", "O", "O", "O", "O", "O", "O", "O", "O", "O", "O", "O", "O", "O", "O", "O", "O", "O", "O", "O", "Ta", "Ta", "Ta", "Ta", "Ta", "Ta", "Ta", "Ta", "Nb", "Nb", "Nb", "Ag", "Ag", "Ag", "Ag", "Ag", "Ag", "Ag", "Ag", "Ag", "Ag", "Ag", "O", "O", "O", "O", "O", "O", "O", "O", "O", "O", "O", "O", "O", "O", "O", "O", "O", "O", "O", "O", "O", "O", "O", "O", "O", "O", "O", "O", "O", "O", "O", "O", "O", "O", "O", "O", "O", "O", "O", "Al", "Al", "Al", "Lu", "Lu", "Lu", "Lu", "Lu", "Lu", "Lu", "Al", "Al", "Al", "La", "La", "La", "La", "La", "La", "La", "La", "La", "La", "La", "La", "La"], "cell": [[5.639, 0.0, 0.0], [0.0, 5.639, 0.0], [0.266683, -0.070988, 47.44255]], "positions": [[1.69392, 1.321899, 47.190037], [1.426141, 1.367073, 7.530457], [1.425046, 1.341259, 15.313428], [4.245264, 1.401128, 8.036238], [4.244169, 1.375314, 15.819209], [1.659324, 4.14107, 47.189284], [1.391545, 4.186244, 7.529704], [1.39045, 4.16043, 15.312675], [4.210669, 4.220298, 8.035485], [4.209574, 4.194484, 15.818456], [0.368643, 5.634063, 1.945092], [0.367548, 5.608249, 9.728063], [0.366453, 5.582435, 17.511034], [2.449519, 2.815461, 1.945406], [2.448424, 2.789647, 9.728377], [2.447329, 2.763833, 17.511348], [1.377685, 1.424206, 4.145135], [1.37659, 1.398392, 11.928106], [1.375495, 1.372578, 19.711077], [4.201162, 1.366438, 3.637294], [4.200067, 1.340624, 11.420265], [4.198972, 1.31481, 19.203236], [1.436743, 4.246748, 4.145677], [1.435648, 4.220934, 11.928648], [1.434553, 4.19512, 19.711619], [4.260219, 4.18898, 3.637836], [4.259124, 4.163166, 11.420807], [4.258029, 4.137352, 19.203778], [5.269261, 5.618123, 5.837879], [5.268166, 5.592309, 13.62085], [3.188385, 2.797725, 5.837565], [3.18729, 2.771911, 13.620536], [3.186195, 2.746097, 21.403507], [0.0, 0.0, 0.0], [5.637905, 5.613186, 7.782971], [5.63681, 5.587372, 15.565942], [2.818405, 2.793686, 7.782971], [2.81731, 2.767872, 15.565942], [5.638452, 5.626093, 3.891485], [5.637357, 5.600279, 11.674456], [5.636262, 5.574465, 19.457427], [2.818952, 2.806593, 3.891485], [2.817857, 2.780779, 11.674456], [2.816762, 2.754965, 19.457427], [2.839021, 5.630667, 1.950186], [2.837926, 5.604853, 9.733157], [2.836831, 5.579039, 17.516128], [5.621974, 2.811088, 1.949582], [5.620879, 2.785274, 9.732553], [5.619784, 2.75946, 17.515524], [2.798884, 5.621519, 5.832785], [2.797789, 5.595705, 13.615756], [5.65493, 2.802098, 5.833389], [5.653835, 2.776284, 13.61636], [5.65274, 2.75047, 21.399331], [1.118183, 1.470766, 23.028766], [1.201166, 1.470766, 31.040883], [1.284149, 1.470766, 39.053], [4.147271, 1.051842, 23.778274], [4.230254, 1.051842, 31.790391], [4.313237, 1.051842, 39.802508], [4.129536, 1.122831, 0.372074], [1.527198, 4.44518, 23.034125], [1.610181, 4.44518, 31.046242], [1.693164, 4.44518, 39.058359], [4.556287, 4.026256, 23.783634], [4.63927, 4.026256, 31.795751], [4.722253, 4.026256, 39.807868], [4.538552, 4.097245, 0.377434], [0.527995, 0.044547, 25.281844], [0.610978, 0.044547, 33.293961], [0.693961, 0.044547, 41.306078], [2.368466, 2.864046, 25.536615], [2.451449, 2.864046, 33.548732], [2.534432, 2.864046, 41.560849], [1.369263, 1.62568, 27.784333], [1.452246, 1.62568, 35.79645], [1.535229, 1.62568, 43.808567], [3.979175, 1.206756, 27.034824], [4.062158, 1.206756, 35.046941], [4.145141, 1.206756, 43.059058], [1.778278, 4.290266, 27.789692], [1.861261, 4.290266, 35.801809], [1.944244, 4.290266, 43.813926], [4.38819, 3.871342, 27.040184], [4.471173, 3.871342, 35.052301], [4.554156, 3.871342, 43.064418], [5.146475, 5.452477, 21.530556], [5.229458, 5.452477, 29.542673], [5.312441, 5.452477, 37.55479], [5.395424, 5.452476, 45.566907], [3.388987, 2.632977, 29.287902], [3.47197, 2.632977, 37.300019], [3.554953, 2.632977, 45.312136], [5.656735, 5.568012, 23.4062], [5.739718, 5.568012, 31.418317], [5.822701, 5.568012, 39.430434], [2.837235, 2.748512, 23.4062], [2.920218, 2.748512, 31.418317], [3.003201, 2.748512, 39.430434], [2.8195, 2.8195, 0.0], [5.698226, 5.568012, 27.412258], [5.781209, 5.568012, 35.424375], [5.864192, 5.568012, 43.436492], [2.878726, 2.748512, 27.412258], [2.961709, 2.748512, 35.424375], [3.044692, 2.748512, 43.436492], [2.909676, 5.385498, 25.422833], [2.992659, 5.385498, 33.43495], [3.075642, 5.385498, 41.447067], [5.625785, 2.565998, 25.395625], [5.708768, 2.565997, 33.407742], [5.791751, 2.565998, 41.419859], [2.764794, 0.111526, 21.389567], [2.847777, 0.111526, 29.401684], [2.93076, 0.111526, 37.413801], [3.013743, 0.111526, 45.425918], [5.770668, 2.931026, 29.428891], [0.214651, 2.931026, 37.441008], [0.297634, 2.931025, 45.453125]]}, "structure_after_relaxing_A": {"symbols": ["O", "O", "O", "O", "O", "O", "O", "O", "O", "O", "O", "O", "O", "O", "O", "O", "O", "O", "O", "O", "O", "O", "O", "O", "O", "O", "O", "O", "O", "O", "O", "O", "O", "Ta", "Ta", "Ta", "Ta", "Ta", "Ta", "Ta", "Ta", "Nb", "Nb", "Nb", "Ag", "Ag", "Ag", "Ag", "Ag", "Ag", "Ag", "Ag", "Ag", "Ag", "Ag", "O", "O", "O", "O", "O", "O", "O", "O", "O", "O", "O", "O", "O", "O", "O", "O", "O", "O", "O", "O", "O", "O", "O", "O", "O", "O", "O", "O", "O", "O", "O", "O", "O", "O", "O", "O", "O", "O", "O", "Al", "Al", "Al", "Lu", "Lu", "Lu", "Lu", "Lu", "Lu", "Lu", "Al", "Al", "Al", "La", "La", "La", "La", "La", "La", "La", "La", "La", "La", "La", "La", "La"], "cell": [[5.639, 0.0, 0.0], [0.0, 5.639, 0.0], [0.266683, -0.070988, 47.44255]], "positions": [[1.401865, 1.360095, 46.913447], [1.426141, 1.367073, 7.530457], [1.481772, 1.268755, 15.281902], [4.245264, 1.401128, 8.036238], [4.310001, 1.42662, 15.804573], [1.783618, 4.334781, 46.880584], [1.391545, 4.186244, 7.529704], [1.321249, 4.074175, 15.333418], [4.210669, 4.220298, 8.035485], [4.131888, 4.250876, 15.823378], [0.437708, 5.652689, 1.955737], [0.367548, 5.608249, 9.728063], [0.347887, 5.584123, 17.511512], [2.298378, 2.793138, 2.11845], [2.448424, 2.789647, 9.728377], [2.418383, 2.64856, 17.489405], [1.521193, 1.299371, 4.235742], [1.37659, 1.398392, 11.928106], [1.28741, 1.381209, 19.78985], [4.360212, 1.494702, 3.637799], [4.200067, 1.340624, 11.420265], [4.027882, 1.067082, 19.26988], [1.333827, 4.150069, 4.229278], [1.435648, 4.220934, 11.928648], [1.612661, 4.303711, 19.715517], [4.174428, 4.336181, 3.625918], [4.259124, 4.163166, 11.420807], [4.381072, 3.96046, 19.124731], [5.23686, 5.646659, 5.852594], [5.268166, 5.592309, 13.62085], [3.200485, 2.825474, 5.86142], [3.18729, 2.771911, 13.620536], [3.229324, 2.660253, 21.27411], [-0.014873, -0.070665, 0.076891], [5.637905, 5.613186, 7.782971], [5.740771, 5.58684, 15.554282], [2.818405, 2.793686, 7.782971], [2.921341, 2.773834, 15.564048], [5.820991, 5.625397, 3.981931], [5.637357, 5.600279, 11.674456], [5.612729, 5.656409, 19.496124], [3.005515, 2.832739, 3.87534], [2.817857, 2.780779, 11.674456], [2.854781, 2.872689, 19.403254], [2.867704, 5.630459, 2.0286], [2.837926, 5.604853, 9.733157], [2.812129, 5.596363, 17.436375], [5.633164, 2.739789, 1.973144], [5.620879, 2.785274, 9.732553], [5.669081, 2.738946, 17.488044], [2.838754, 5.615155, 5.890638], [2.797789, 5.595705, 13.615756], [5.684307, 2.778295, 5.852533], [5.653835, 2.776284, 13.61636], [5.658125, 2.868183, 21.677302], [1.180752, 1.419429, 23.068207], [1.201166, 1.470766, 31.040883], [1.284258, 1.462683, 39.043803], [4.147693, 1.043298, 23.686991], [4.230254, 1.051842, 31.790391], [4.312563, 1.037128, 39.78271], [3.966826, 0.913504, 0.148877], [1.61044, 4.527577, 23.193144], [1.610181, 4.44518, 31.046242], [1.695795, 4.433159, 39.04559], [4.524762, 4.107755, 23.835783], [4.63927, 4.026256, 31.795751], [4.722878, 4.011496, 39.786687], [4.670017, 3.850066, 0.146963], [0.500958, 0.094478, 25.316407], [0.610978, 0.044547, 33.293961], [0.695155, 0.019023, 41.253601], [2.384436, 2.849362, 25.542537], [2.451449, 2.864046, 33.548732], [2.543305, 2.831169, 41.526213], [1.381768, 1.633732, 27.802209], [1.452246, 1.62568, 35.79645], [1.547926, 1.564938, 43.727083], [3.989265, 1.225809, 27.051377], [4.062158, 1.206756, 35.046941], [4.161969, 1.178231, 43.020037], [1.787155, 4.30247, 27.780158], [1.861261, 4.290266, 35.801809], [1.930323, 4.236886, 43.735061], [4.400566, 3.879782, 27.042616], [4.471173, 3.871342, 35.052301], [4.553294, 3.83405, 43.034707], [5.26466, 5.386983, 21.385319], [5.228756, 5.455417, 29.552415], [5.312441, 5.452477, 37.55479], [5.399598, 5.400818, 45.464349], [3.393461, 2.649544, 29.295135], [3.47197, 2.632977, 37.300019], [3.535867, 2.578324, 45.281996], [5.695114, 5.568381, 23.462634], [5.739718, 5.568012, 31.418317], [5.822021, 5.555518, 39.403427], [2.833946, 2.775397, 23.421177], [2.920218, 2.748512, 31.418317], [3.006007, 2.736679, 39.409957], [2.809417, 2.790009, 0.06705], [5.697973, 5.585751, 27.425912], [5.781209, 5.568012, 35.424375], [5.876085, 5.522943, 43.350967], [2.890018, 2.757575, 27.418326], [2.961709, 2.748512, 35.424375], [3.042749, 2.714239, 43.39581], [2.908473, 5.408753, 25.434294], [2.992659, 5.385498, 33.43495], [3.075019, 5.364154, 41.40638], [5.633424, 2.593674, 25.370674], [5.708768, 2.565997, 33.407742], [5.801816, 2.53872, 41.377977], [2.7695, 0.119158, 21.569871], [2.848314, 0.116296, 29.402167], [2.93076, 0.111526, 37.413801], [3.024776, 0.094538, 45.330772], [5.772289, 2.937904, 29.422946], [0.214651, 2.931026, 37.441008], [0.267981, 2.874118, 45.344786]]}}, "run_times": ["r²SCAN relaxation of a strained layer in the DFT code, 4 runs (20 atoms): 45 to 90 s each on 16 vCPUs (AMD EPYC, Intel Xeon).", "r²SCAN bands and permittivity of a strained layer in the DFT code, 2 runs (20 atoms): 90 to 160 s each on 16 vCPUs (AMD EPYC).", "r²SCAN, HSE06, dielectric-dependent hybrid and spin–orbit levels of a strained layer in the DFT code, 2 runs (20 atoms): 227 to 233 s each on 16 vCPUs (Intel Xeon).", "r²SCAN relaxation of the superlattice (120 atoms): 438 s on 16 vCPUs (Intel Xeon)."]}